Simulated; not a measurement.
{"formula": "Cs2Sn(IO3)6", "space_group": "R-3", "property": "spin–orbit splittings at the band edges", "method": {"name": "r²SCAN with spin–orbit coupling", "program": "dft", "known_error": "In our tests on 11 semiconductors with no atom heavier than tellurium, r²SCAN's split-off energies were typically 5% under the measured ones (in Carrier and Wei, arXiv:cond-mat/0403409), while its gaps are usually too narrow, and its spin splittings have had only one test against measurement (Sakano et al., arXiv:1205.3005)."}, "notes": ["The bands, and so the gap, were made self-consistent with spin–orbit coupling, with no atom moved.", "The crystal has an inversion, which with time reversal keeps every level twofold, so no band's spins are split.", "Coordinates of k are in the reciprocal axes of the conventional cell.", "The remaining notes are on the crystal's structure and ground state.", "The gap in r²SCAN is typically 20 to 30% too narrow, by our tests."], "values": {"r²SCAN_gap_without_the_coupling_eV": 3.74, "r²SCAN_gap_with_the_coupling_eV": 3.69, "valence_top_at": "near k = (0.21, 0.21, 0)", "conduction_bottom_at": "zone-boundary point k = (0, 1, 0.5)", "valence_spin_splitting_meV": 0, "valence_spin_splitting_coefficient_α_eV_Å": 0, "conduction_spin_splitting_meV": 0, "conduction_spin_splitting_coefficient_α_eV_Å": 0}, "structure": {"cell": {"a": 11.768, "c": 11.804}, "sites": [["Cs", "6c", 0, 0, 0.3385], ["Sn", "3a", 0, 0, 0], ["I", "18f", 0.0227, 0.4065, 0.7766], ["O", "18f", 0.0348, 0.5738, 0.3598], ["O", "18f", 0.0557, 0.1544, 0.1094], ["O", "18f", 0.0594, 0.5375, 0.13]], "relaxed_in": "r²SCAN", "starting_structure": "a calculated one from the Materials Cloud three-dimensional crystals database, as copied in the data set Massive Atomic Diversity"}, "ground_state": {"method": "r²SCAN", "program": "dft", "energy_above_hull_meV_per_atom": 0, "magnetic_order": "none"}, "notes_on_the_results": {"notes": ["Without the coupling, neither edge is a threefold level that lies clear of the other bands, so no split-off energy is given."]}, "run_times": {"this_property": ["r²SCAN+SOC single point with band energies (27 atoms, 3×3×3 k-mesh, with a search for the band edges over many further k-points): 24 s on 16 vCPUs (AMD EPYC)."]}}